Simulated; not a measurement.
{"formula": "TlSrIO6", "space_group": "P312", "property": "refractive index and optical absorption", "method": {"name": "r²SCAN by independent particles, moved to HSE06's gap, without excitons, local fields, phonons or spin–orbit coupling", "program": "dft", "known_error": "In our tests on 54 crystals with direct gaps over 1.2 eV, it missed the refractive index measured below the gap by 3% on average, while Abbe numbers were about a quarter too high, and absorption near the edge was often only half the measured."}, "notes": ["If p, d or f levels of Tl and I form a band edge, spin–orbit coupling mixes them, which can brighten a weak or forbidden transition, though not one that parity forbids, and can shrink the spread between polarisations.", "The onsets share the error of HSE06's gap. In our tests on 150 semiconductors to which it gave 1 to 4 eV, HSE06 missed the measured gap by 0.3 eV on average, and was up to about 1 eV too narrow in ionic ones.", "In our tests on five halides of Tl or Pb, HSE06's gap with the coupling was 0.4 to 1.0 eV narrower than the measured one.", "The remaining notes are on the crystal's structure and ground state.", "The gap in r²SCAN is typically 20 to 30% too narrow, by our tests."], "caution": "The crystal's structure or ground state is in some doubt; see the notes after the results.", "structure": {"cell": {"a": 5.529, "c": 5.213}, "sites": [["Tl", "1a", 0, 0, 0], ["Sr", "1d", "1/3", "2/3", 0.5], ["I", "1e", "2/3", "1/3", 0], ["O", "6l", 0.3821, 0.0592, 0.7906]], "relaxed_in": "r²SCAN", "starting_structure": "a calculated one from the Alexandria database"}, "values": {"refractive_index_at_long_wavelengths": 1.87, "electronic_permittivity": 3.51, "refractive_index_at_589_nm": 1.92, "refractive_index_at_589_nm_by_polarisation": {"across c": 1.95, "along c": 1.85}, "birefringence_at_long_wavelengths": 0.089, "birefringence_at_589_nm": 0.097, "abbe_number": 29, "onset_of_direct_absorption_at_1_per_μm_eV": 4.06, "onset_above_band_gap_eV": 0.79, "onset_of_direct_absorption_at_10_per_μm_eV": 4.68, "direct_absorption_at_589_nm_per_μm": 0, "efficiency_of_an_ideal_solar_cell_0.5_μm_thick_by_direct_absorption_percent": 0.5}, "ground_state": {"method": "r²SCAN", "program": "dft", "energy_above_hull_meV_per_atom": 8, "magnetic_order": "none"}, "notes_on_the_results": {"notes": ["Every transition is moved up by 1.06 eV, which makes the least direct gap 3.33 eV, as in HSE06. The band gap in HSE06 is 3.27 eV, and without phonons nothing is absorbed between the two.", "The transition across r²SCAN's least direct gap, at Γ, is weak: its Kane energy 2|p|²/m is 0.07 eV, as a mean over polarisations (0.11 across c and 0.00 along c). That is summed over the 2 transitions within about 0.03 eV of the lowest. The first transition at that point whose mean Kane energy is 1 eV or more lies 0.96 eV higher.", "Direct absorption that is under 1 per μm, but can still matter in a thick piece, begins at the least direct gap of 3.33 eV.", "Some polarisation reaches 1 per μm at 3.99 eV, and at 4.14 eV all of them do, a spread of 0.15 eV. By axis, it is first reached at 3.99 eV across c and 4.14 eV along c.", "Up to 10 eV, the mean ε₂, smoothed by 0.1 eV, has peaks of 2.8 at 5.9 eV, 2.4 at 7.7 eV and 2.0 at 8.4 eV.", "The remaining notes are on the crystal's structure and ground state.", "The crystal lies 8 meV per atom above another structure of this formula, one built by analogy with a form of SrInIO₆, in space group P-31c."]}, "run_times": {"this_property": ["HSE06 single point with band energies (9 atoms, 80 k-points, bands at 4 k-points): 38 s on 16 vCPUs (Intel Xeon Platinum 8259CL).", "r²SCAN single point with independent-particle optics (9 atoms, 150 k-points, 73 bands, k·p interpolation between the k-points): 38 s on 4 vCPUs (Intel Xeon).", "r²SCAN single point with independent-particle optics (9 atoms, 150 k-points, 1 k-point for the optics, 19 empty bands): 9 s on 4 vCPUs (AMD EPYC).", "Together these used 13 vCPU-minutes."]}}